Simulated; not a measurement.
{"formula": "C12H12Br4CuN2", "space_group": "P-1", "property": "Bader charges", "method": {"name": "r²SCAN+rVV10, with Bader's analysis of the density", "program": "our DFT code", "known_error": "In our tests on over 100 crystals, our DFT code's and VASP's mean charges of an element differed by 0.01 e in the median, and by about 0.3 e at most, in perchlorates, where our DFT code's match a calculation with all the electrons."}, "notes": ["Sites are numbered by element in the order of the structure's list, and are given only where an element's atoms differ by 0.05 e or more.", "A Bader charge is not an oxidation state: in a salt it's usually smaller, and in an alloy it also counts how the atoms share the space.", "Our own script averages the atoms' charges, and gives any maximum of the density on a bond between two like atoms of a non-metal or metalloid to those atoms.", "The remaining notes are on the crystal's structure and ground state.", "r²SCAN binds monovalent Cu in halides too weakly against divalent Cu and the metal, by 0.3 to 0.5 eV for each Cu atom in our tests against measurement. So it makes the real CuCl, CuBr and CuI unstable, and halides with less Cu too stable.", "Without a U, the gap in r²SCAN+rVV10 of a compound with moments on an open d shell can be several times too narrow.", "r²SCAN+rVV10 can choose the wrong magnetic order, or give one to a crystal that really has none."], "caution": "The crystal's structure or ground state is in some doubt; see the notes after the results.", "structure": {"cell": {"a": 6.305, "b": 7.347, "c": 9.439, "alpha": 104.86, "beta": 88.97, "gamma": 115.8}, "sites": [["N", "2i", 0.1148, 0.1428, 0.8448], ["H", "2i", 0.0821, 0.7241, 0.5654], ["H", "2i", 0.2788, 0.9673, 0.5357], ["H", "2i", 0.2799, 0.7348, 0.4279], ["H", "2i", 0.3109, 0.4452, 0.5531], ["H", "2i", 0.3916, 0.5102, 0.2506], ["H", "2i", 0.4654, 0.2842, 0.9328], ["Cu", "1a", 0, 0, 0], ["C", "2i", 0.0171, 0.2232, 0.6305], ["C", "2i", 0.0412, 0.8803, 0.2593], ["C", "2i", 0.1646, 0.8019, 0.4812], ["C", "2i", 0.2565, 0.3579, 0.6349], ["C", "2i", 0.3448, 0.2721, 0.8464], ["C", "2i", 0.4218, 0.3833, 0.7427], ["Br", "2i", 0.0712, 0.7062, 0.8628], ["Br", "2i", 0.361, 0.0614, 0.2457]], "relaxed_in": "r²SCAN+rVV10", "starting_structure": "a measured one from the Crystallography Open Database"}, "values": {"mean_charges_e": {"N": -1.32, "H": 0.07, "Cu": 0.94, "C": 0.17, "Br": -0.3}, "charges_of_unlike_sites_e": {"H1": 0.06, "H2": 0.04, "H3": 0.04, "H4": 0.06, "H5": 0.11, "H6": 0.11, "C1": 0.06, "C2": 0.52, "C3": -0.02, "C4": -0.02, "C5": 0.51, "C6": -0.02, "Br1": -0.57, "Br2": -0.03}, "mean_basin_volumes_Å3": {"N": 11.8, "H": 6.5, "Cu": 12.4, "C": 9.9, "Br": 36.2}}, "ground_state": {"method": "r²SCAN+rVV10", "program": "our DFT code", "energy_above_hull_meV_per_atom": 237, "magnetic_order": "ferromagnetic", "kind_of_order_is_decided_in_this_method": false}, "notes_on_the_results": {"notes": ["The remaining notes are on the crystal's structure and ground state.", "The magnetic order is undecided, since the lowest states are too close to rank with confidence.", "The gap depends on the order: in r²SCAN+rVV10 and on the same k-points, another state, with opposed spins and no net moment, has a gap that is 0.08 eV wider."]}, "run_times": {"this_property": ["Our DFT code, r²SCAN+rVV10 single point with Bader charges (31 atoms, 120 k-points, spin-polarised): 50 s on 16 vCPUs (AMD EPYC)."]}}